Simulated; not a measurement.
{"formula": "K2HgCdBr6", "space_group": "R3", "property": "relaxed structure and formation energy", "method": {"name": "r²SCAN+rVV10", "program": "dft"}, "notes": ["The values with spin–orbit coupling rest on a further run, with no atom moved. All the others leave it out.", "The hull is built from a list of measured and predicted phases of these elements, in the same method. Most of those were relaxed by a learned potential and then loosely by DFT, which in a few left the potential's cell as it was.", "A label such as K1 counts that element's sites, in the structure's order.", "The formation energy is relative to bcc K, solid Hg, hcp Cd and solid Br₂.", "Our list of phases has no other structure of this formula, so none was compared.", "The gap of a halide in r²SCAN+rVV10 is typically 25 to 35% too narrow, by our tests."], "values": {"formation_energy_eV_per_atom": -1.239, "energy_above_hull_meV_per_atom": 52, "cohesive_energy_eV_per_atom": 2.52, "band_gap_eV": 1.28, "gap_is_direct": true, "least_direct_gap_eV": 1.28, "density_g_per_cm3": 4.58, "volume_Å3_per_atom": 31.55, "magnetic_order": "none", "formation_energy_with_spin_orbit_eV_per_atom": -1.233, "band_gap_with_spin_orbit_eV": 1.23, "least_direct_gap_with_spin_orbit_eV": 1.23, "dimensions_of_bonding": 3, "is_polar": true, "nearest_neighbours_Å": {"Cd–Br": 2.73, "Hg–Br": 2.77, "K–Br": 3.23}, "neighbours": {"K1": "6 Br (3 at 3.23 and 3 at 3.51 Å) [3 more Br at 4.18 Å]", "K2": "6 Br (3 at 3.23 and 3 at 3.51 Å) [3 more Br at 4.17 Å]", "Hg": "6 Br (3 at 2.77 and 3 at 2.84 Å) [HgBr₆ octahedron, angles 87 to 97°]", "Cd": "6 Br (3 at 2.73 and 3 at 2.79 Å) [CdBr₆ octahedron, angles 87 to 96°]", "Br1": "1 Cd at 2.73 Å, 1 Hg at 2.84 Å (Cd–Br–Hg 153°) and 2 K at 3.23 and 3.51 Å", "Br2": "1 Hg at 2.77 Å, 1 Cd at 2.79 Å (Hg–Br–Cd 152°) and 2 K at 3.23 and 3.51 Å"}, "lowest_mixture_of_other_formulas": [{"formula": "KCdBr3", "space_group": "Pnma", "share_of_atoms": 0.5, "formation_energy_eV_per_atom": -1.446, "structure_is_by_analogy": true}, {"formula": "KHgBr3", "space_group": "Pnma", "share_of_atoms": 0.5, "formation_energy_eV_per_atom": -1.136, "structure_is_by_analogy": true}], "energy_above_that_mixture_meV_per_atom": 52}, "structure": {"cell": {"a": 7.725, "c": 18.312}, "sites": [["K", "3a", 0, 0, 0], ["K", "3a", 0, 0, 0.4982], ["Hg", "3a", 0, 0, 0.235], ["Cd", "3a", 0, 0, 0.7342], ["Br", "9b", 0.0839, 0.7474, 0.8112], ["Br", "9b", 0.0868, 0.3433, 0.3116]], "relaxed_in": "r²SCAN+rVV10", "before_relaxation": {"source": "a calculated one from the Alexandria database", "space_group": "R3", "cell": {"a": 7.828, "c": 19.009}, "sites": [["K", "3a", 0, 0, 0], ["K", "3a", 0, 0, 0.4977], ["Hg", "3a", 0, 0, 0.2296], ["Cd", "3a", 0, 0, 0.7286], ["Br", "9b", 0.0848, 0.7462, 0.8025], ["Br", "9b", 0.0875, 0.3457, 0.3033]]}}, "notes_on_the_results": {"notes": ["DFT reaches this structure both by itself and after a learned potential has taken the relaxation's first steps. No distortion of lower symmetry was looked for, except any that an order of spins or orbitals brings, so the crystal may be unstable against one.", "Through its 6 Br, Hg shares corners with 6 Cd. Through its 6 Br, Cd shares corners with 6 Hg. That count leaves out K.", "No moments survive from a start with parallel spins.", "The band gap is direct, at Γ."], "on_the_method": {"known_error": "On compounds with a large volume per atom in our tests, it missed measured formation enthalpies by 0.06 eV per atom and volumes by 1.7% on average. Its competing phases and elements may have used any of our builds. Put on one zero, their energies agreed within 0.13 meV per atom in nine of ten, but about one magnetic run in fifty ended in another state."}}, "run_times": {"relaxation_and_ground_state": ["The learned potential PET-MAD, first guess at the structure, which DFT may not use (10 atoms): 11 s on 4 vCPUs (AMD EPYC).", "r²SCAN+rVV10 single point, 4 runs (10 atoms): from 8 s (3×3×3 k-mesh) to 22 s (5×5×5 k-mesh) on 4 vCPUs (Intel Xeon), summing to 62 s.", "r²SCAN+rVV10 relaxation, 3 runs (10 atoms): from 9 s (16 k-points, 4 steps) to 18 s (3×3×3 k-mesh, 6 steps) on 4 vCPUs (Intel Xeon), summing to 38 s.", "r²SCAN+rVV10 single point with band energies (10 atoms, 3×3×3 k-mesh, bands at 46 k-points): 11 s on 16 vCPUs (Intel Xeon).", "r²SCAN+rVV10 single point with band energies, 2 runs (10 atoms, 3×3×3 k-mesh): 13 s (bands at 15 k-points) and 14 s (bands at 25 k-points) on 4 vCPUs (Intel Xeon).", "r²SCAN+rVV10+SOC single point with band energies (10 atoms, 3×3×3 k-mesh, bands at 9 k-points): 12 s on 16 vCPUs (Intel Xeon).", "Together these used 15 vCPU-minutes."]}}